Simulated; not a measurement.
{"formula": "YbZn2As2", "space_group": "P-3m1", "property": "Seebeck coefficient against doping and temperature", "of": {"carriers": "holes"}, "method": {"name": "Boltzmann equation at a constant relaxation time, on HSE06's bands with spin–orbit coupling, as our own script fitted them to its levels and r²SCAN's", "program": "The DFT code and BoltzTraP2 26.3.1", "known_error": "In our tests on five undoped semimetals at 300 K, it had the wrong sign in two, and missed the measured coefficients by 8 to 79 μV/K, while it gave another, Fe₂VAl, a false gap of about 1 eV. In later tests with the DFT code on ScAs and WSi₂, whose bands overlap by over 1 eV, it had the right signs, and missed their small coefficients by up to 7 μV/K. Our only test on a doped crystal whose bands overlap by over 0.1 eV in r²SCAN was Cu₃SbSe₄, which is really a semiconductor, and there it missed measured coefficients by up to 370 μV/K."}, "notes": ["BoltzTraP2 interpolated the bands from 683 k-points that symmetry leaves distinct, and misses further points near the edges by about 3 meV.", "The undoped values hang on the gap, and the coefficient above all on the assumption that electrons and holes have the same relaxation time. At 300 K they hold only for a perfect crystal, since a real one's defects can outnumber so few carriers. At 300 K the coefficient can be tens of μV/K off, since the sums count no state over 18 kT from the Fermi level.", "Each mass is that of one parabolic band with as many holes and the same conductivity or Seebeck coefficient. Those are of the holes alone, and count the undoped crystal's own among them.", "The values without an axis are for grains of all orientations side by side.", "While one sign of carrier conducts, the coefficient depends on how the relaxation time changes with energy, and not on its length. The second set of values has scattering in proportion to the density of states, which in doped crystals missed measurements by more, nearly always falling short, and sometimes had the wrong sign.", "The highest power factor is sought among the dopings of 10¹⁷ to 10²¹ per cm³ that give the coefficient the carriers' own sign, and leave the Fermi level within 0.5 eV of the gap.", "Doping only moves the Fermi level in the static crystal's bands, which is crude at 10²¹ per cm³. Phonon drag and polarons are left out, and whether the crystal can be so doped or so heated isn't calculated.", "The remaining notes are on the crystal's structure and ground state.", "r²SCAN binds trivalent Yb too weakly, by about 0.6 eV for each Yb atom beyond its usual error, and divalent YbCl₂ by 0.4, in our tests against measurement."], "caution": "Some of these results are doubtful; see the notes after them.", "structure": {"cell": {"a": 4.155, "c": 6.818}, "sites": [["Yb", "1a", 0, 0, 0], ["Zn", "2d", "1/3", "2/3", 0.365], ["As", "2d", "1/3", "2/3", 0.7444]], "relaxed_in": "r²SCAN", "starting_structure": "a calculated one from the Materials Project"}, "values": {"net_doping_per_cm3": [1e+18, 1e+19, 1e+20, 1e+21], "seebeck_coefficient_microvolt_per_K": {"300 K": [461, 281, 140, 41], "600 K": [323, 406, 228, 86], "900 K": [-312, -4, 293, 139]}, "seebeck_coefficient_with_scattering_by_density_of_states_microvolt_per_K": {"300 K": [309, 137, 64, -11], "600 K": [231, 277, 124, 10], "900 K": [-316, -102, 186, 55]}, "seebeck_coefficient_by_axis_microvolt_per_K": {"a": {"300 K": [460, 281, 141, 43], "600 K": [236, 407, 230, 90], "900 K": [-363, -98, 290, 143]}, "c": {"300 K": [463, 281, 138, 37], "600 K": [513, 406, 224, 80], "900 K": [5, 298, 297, 133]}}, "conductivity_over_relaxation_time_1e18_per_ohm_m_s": {"300 K": [0.045, 0.43, 3.8, 27], "600 K": [0.046, 0.34, 3.1, 20], "900 K": [0.55, 0.42, 1.9, 13]}, "conductivity_over_relaxation_time_by_axis_1e18_per_ohm_m_s": {"a": {"300 K": [0.043, 0.4, 3.6, 26], "600 K": [0.047, 0.32, 3.0, 20], "900 K": [0.71, 0.49, 1.8, 12]}, "c": {"300 K": [0.05, 0.48, 4.2, 29], "600 K": [0.043, 0.37, 3.5, 22], "900 K": [0.23, 0.3, 2.0, 13]}}, "undoped_seebeck_coefficient_microvolt_per_K": {"300 K": -495, "600 K": -348, "900 K": -335}, "undoped_seebeck_coefficient_with_scattering_by_density_of_states_microvolt_per_K": {"300 K": -86, "600 K": -333, "900 K": -329}, "undoped_seebeck_coefficient_by_axis_microvolt_per_K": {"a": {"300 K": -649, "600 K": -430, "900 K": -379}, "c": {"300 K": 219, "600 K": 81, "900 K": -42}}, "undoped_conductivity_over_relaxation_time_1e18_per_ohm_m_s": {"300 K": 6e-05, "600 K": 0.043, "900 K": 0.59}, "undoped_conductivity_over_relaxation_time_by_axis_1e18_per_ohm_m_s": {"a": {"300 K": 7.5e-05, "600 K": 0.055, "900 K": 0.77}, "c": {"300 K": 3.2e-05, "600 K": 0.021, "900 K": 0.23}}, "undoped_carriers_of_each_sign_per_cm3": {"300 K": 380000000000000.0, "600 K": 3e+17, "900 K": 4.6e+18}, "fermi_level_below_the_valence_band_top_eV": {"300 K": [-0.06, 0.01, 0.09, 0.27], "600 K": [-0.2, -0.08, 0.05, 0.23], "900 K": [-0.29, -0.22, -0.05, 0.15]}, "conductivity_mass_in_electron_masses": {"300 K": [0.63, 0.66, 0.75, 1.1], "600 K": [0.83, 0.84, 0.89, 1.4], "900 K": [1.4, 1.5, 1.5, 2.2]}, "seebeck_mass_in_electron_masses": {"300 K": [0.78, 0.87, 1.2, 1.4], "600 K": [1.2, 1.2, 1.3, 1.5], "900 K": [1.6, 1.6, 1.6, 1.8]}, "highest_power_factor_over_relaxation_time_1e10_W_per_m_K2_s": {"300 K": 7.9, "600 K": 20, "900 K": 26}, "doping_at_that_power_factor_per_cm3": {"300 K": 2e+20, "600 K": 3e+20, "900 K": 6e+20}, "seebeck_coefficient_at_that_power_factor_microvolt_per_K": {"300 K": 103, "600 K": 147, "900 K": 174}, "gap_of_these_bands_eV": 0.55}, "ground_state": {"method": "r²SCAN", "program": "dft", "energy_above_hull_meV_per_atom": 0, "magnetic_order": "none"}, "notes_on_the_results": {"notes": ["The bands are r²SCAN's, corrected by a fit to HSE06's own levels at 66 k-points. Near the edges the fit misses a point that is left out of it by about 29 meV, on average.", "The bands have a gap of 0.55 eV, against an overlap of 0.16 eV in r²SCAN with spin–orbit coupling. HSE06 places f bands only roughly, so these results would be unreliable if the narrow f bands of Yb lay near a band edge, which this calculation doesn't tell.", "Within 0.3 eV of their top, the valence bands have maxima at Γ (one valley), at Γ (one valley, 0.05 eV lower), at Γ (one valley, 0.14 eV lower) and at A (one valley, 0.29 eV lower). Near the valence band's top the fit misses one of HSE06's own levels by 81 meV, so a valley there may be only the fit's, and the holes' masses and coefficients may be well off. Valleys with a barrier of under 15 meV between them count as one.", "If the real crystal has a gap, even HSE06 may leave it too narrow or closed, since the structure was relaxed without one, which can move the bonds that set it.", "The undoped crystal's own electrons and holes change the coefficient by 10 μV/K or more up to 10¹⁸ per cm³ at 600 K and up to 10²⁰ at 900 K, and the second set's often at heavier doping and lower temperature too. Those values, of which some even have their sign reversed, hang on the gap, and on giving electrons and holes the same relaxation time.", "The remaining notes are on the crystal's structure and ground state.", "r²SCAN puts ytterbium's filled 4f states too high, which often closes a gap. In that functional the crystal's electrons nearly fill whole bands, so the real one may well be a semiconductor.", "Spin–orbit coupling takes the ground state's density of states at the Fermi level from 0.14 to 1.52 per eV per atom. So large a change may come from a sharp peak, and is then unreliable."]}, "run_times": {"this_property": ["r²SCAN+SOC single point with band energies, 11 runs (5 atoms, 600 k-points): from 9 s (bands at 4 k-points) to 27 s (bands at 128 k-points) on 16 vCPUs, summing to 2.8 min.", "Gaussian-process model of a hybrid's correction to the bands, 5 runs: 3 to 5 s each on 4 vCPUs (AMD EPYC), summing to 19 s.", "HSE06+SOC single point with band energies, 4 runs (5 atoms, 75 k-points, light settings): from 4.5 min (bands at 12 k-points) to 8.5 min (bands at 18 k-points) on 16 vCPUs (Intel Xeon), summing to 24 min.", "BoltzTraP2, band interpolation and Boltzmann transport (5 atoms, 8 bands, 683 irreducible k-points): 32 s on 4 vCPUs (AMD EPYC).", "BoltzTraP2, band interpolation and search for valleys (5 atoms, 8 bands, 683 irreducible k-points): 29 s on 4 vCPUs (AMD EPYC).", "Together these used 7.4 vCPU-hours."]}}